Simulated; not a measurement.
{"formula": "Fr4PoS", "space_group": "P4/mmm", "property": "effective masses", "method": {"name": "r²SCAN+rVV10 without spin–orbit coupling or phonons, as the bare bands' conductivity masses, averaged over each edge's carriers at 300 K", "program": "The DFT code and BoltzTraP2 26.3.1", "known_error": "Without spin–orbit coupling, masses in compounds of Tl, Pb, Bi, Po or At can be far off, and in our tests on two lead chalcogenides were about four times the measured ones or more."}, "notes": ["A carrier's mass is the harmonic mean over directions.", "The distance to the next band is the least at one k-point, among the states within 0.1 eV of the edge.", "Spin–orbit coupling on its heavy atoms can change the masses markedly.", "Spin–orbit coupling splits a degenerate valence top, and can make the holes' density-of-states mass lighter.", "The remaining notes are on the crystal's structure and ground state.", "Nearly all the compounds of Fr and Po from which the hull is built are copies of like elements' compounds, so a missing competing phase is likelier than usual.", "Without spin–orbit coupling, the gap in r²SCAN+rVV10 of a compound of Pb, Bi or Po can be far wider than the real one, as it is in PbTe and Bi₂Te₃.", "With spin–orbit coupling a gap in r²SCAN+rVV10 is usually too narrow, so it needn't be nearer the real one than the gap without."], "structure": {"cell": {"a": 6.067, "c": 8.925}, "sites": [["Fr", "4i", 0, 0.5, 0.2737], ["Po", "1a", 0, 0, 0], ["S", "1d", 0.5, 0.5, 0.5]], "relaxed_in": "r²SCAN+rVV10", "starting_structure": "a guess, made by putting other elements into another crystal's structure, with its cell estimated from like compounds, by learned potentials and a fit to DFT's volumes"}, "values": {"electron_mass_mₑ": 0.27, "electron_masses_by_direction_mₑ": {"in the ab plane": 0.27, "along c": 0.26}, "electron_density_of_states_mass_mₑ": 0.26, "effective_density_of_conduction_states_at_300_K_per_cm3": 3.4e+18, "conduction_bottom_at": "Γ", "distance_to_the_next_conduction_band_eV": 1.0, "hole_mass_mₑ": 2.6, "hole_masses_by_direction_mₑ": {"in the ab plane": 3.0, "along c": 1.9}, "hole_density_of_states_mass_mₑ": 4.6, "effective_density_of_valence_states_at_300_K_per_cm3": 2.5e+20, "valence_top_at": "Γ", "distance_to_the_next_valence_band_eV": 0.0}, "ground_state": {"method": "r²SCAN+rVV10", "program": "dft", "energy_above_hull_meV_per_atom": 44, "magnetic_order": "none"}, "notes_on_the_results": {"notes": ["Two bands meet at the valence top, to within 5 meV."]}, "run_times": {"this_property": ["r²SCAN+rVV10 single point with band energies, 2 runs (6 atoms, 36 k-points): 24 s (bands at 45 k-points) and 27 s (bands at 24 k-points) on 4 vCPUs (Intel Xeon).", "r²SCAN+rVV10 single point with band energies, 4 runs (6 atoms, 36 k-points): from 18 s (bands at 181 k-points) to 41 s (bands at 320 k-points) on 16 vCPUs (Intel Xeon), summing to 2.0 min.", "BoltzTraP2, band interpolation and Boltzmann transport (6 atoms, 7 bands, 351 irreducible k-points): 11 s on 4 vCPUs (AMD EPYC).", "Together these used 36 vCPU-minutes."]}}